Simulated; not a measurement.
{"material": "Hf0.5Zr0.5O2 with Ce on 6.25% of the cation sites, as a (111) film at -3% biaxial strain", "wanted": "its permittivity, stiffness and piezoelectric constants", "series": ["Hf0.5Zr0.5O2 with 2 X on cation sites, in a cell of 32 formula units, as a (111) film at -3% strain: the element X changes", "Hf0.5Zr0.5O2 with 2 Ce on cation sites, in a cell of 32 formula units, as a (111) film: the strain changes", "Fluorite oxides with 2 Ce on cation sites, in a cell of 32 formula units, as a (111) film at -3% strain: the host changes"], "method": "Plane-wave PAW DFT in our DFT code, at 0 K, in a neutral periodic cell of 32 formula units, Hf15Zr15Ce2O64, with a smooth cutoff centred at 570 eV (510 in HSE06). Structures were searched with the learned potential PET-MAD, and relaxed on the forces of r²SCAN+rVV10. The cations are in one fixed quasi-random arrangement. The search for the tetragonal phase leans against forms in which Hf and Zr lose their eighth bond, so such a form can lie lower. The film is a bulk cell with no surfaces, whose plane is held at this strain from the same composition's stress-free polar phase (positive is tensile). It can stretch and shear out of that plane. The other phases are clamped to that plane, each in the lowest of the orientations that fit it best. One that wasn't found may last in an orientation that fits less well. Values in r²SCAN, PBEsol and LDA are each relaxed again in that functional, on its own lattice. Gaps are between the last filled and the first empty level on four k-points that include Γ, after a search for lower electronic states, and HSE06's are on the r²SCAN+rVV10 structures. Optical permittivities and Born charges are by perturbation theory, on k-points that our DFT code refines. The ions' harmonic response, the stiffness and the Berry phases are by finite differences on the k-point (¼, ¼, ¼).", "definitions": "Permittivities are relative and at fixed strain, stiffnesses are at fixed field, and piezoelectric constants are the proper ones. All are those of one domain, with no part from moving walls, hopping defects or a change of phase. Axes 1, 2 and 3 are x, y and z, which lie along or near each cell's a, b and c. In the polar phase a is the long axis, and c points along the polarisation as counted from the fluorite structure. The tetragonal phase has a cell like the fluorite's, and its fourfold axis is that of its largest shift, which is usually a. d33f is along the normal of the film, with the plane across it clamped. A mean is a third of the trace. Stiffnesses are the slopes of the stress in the strained state, and C13 is that of σ3. The effective polar frequency is that at which one vibration with all the Born charges' strength would give the ions' part of the permittivity. The shifts are means along axis 3, for a field or a strain along it, and linearity is tested only there. Coordinations are Hoppe's effective ones.", "known_errors": ["Mean errors of r²SCAN+rVV10 against measurements at room temperature, with marks that were set beforehand: monoclinic and polar fluorites' static permittivity, 17% on 4 values (mark 25%); bulk yttria-stabilised zirconia's static permittivity, 21% on 4 values (mark 20%) and 44% on 1 change with doping, which misses; doped tetragonal and cubic films' static permittivity, 41% on 6 values (mark 25%), which misses; yttria-stabilised zirconia's optical permittivity, 9% on 1 value (mark 10%).", "For HfO2 and its alloys alone, the sizes were off by these amounts: static permittivity −31 to +145% (8 values).", "For ZrO2 and its alloys alone, the sizes were off by these amounts: static permittivity −11 to +27% (6 values); optical permittivity +9% (1 value).", "Laboratories differ by up to about half on these permittivities. Stiffnesses, piezoelectric constants, strained films and uncompensated vacancies weren't checked against measurements.", "Against denser k-meshes, in one or two doped cells, the semilocal permittivities, stiffnesses and e33 moved by 0.2% at most, and the shears' e by under 2%, but the one k-point splits tetragonal HfO2's two equal principal values by up to 6%.", "In 16 polar cells VASP, along our DFT code's patterns of shifts, differed on average by 2.9% in the ions' part of ε33, 3.7% in e33 and 0.6% in C33.", "In 3 doped hafnias, the standard deviation between two or three quasi-random arrangements was 0 to 2% in the monoclinic phase's mean static permittivity, 1 to 5% in the polar one's, 18 to 39% in the tetragonal one's and 7 to 43% in e33.", "In 5 doped zirconias, the standard deviation between two or three quasi-random arrangements was 0 to 1% in the monoclinic phase's mean static permittivity, 1 to 10% in the polar one's, 2 to 7% in the tetragonal one's and 3 to 32% in e33."], "phases": {"polar orthorhombic (Pca2₁)": {"mean_static_permittivity": {"r²SCAN+rVV10": 23.2, "r²SCAN": 23.9, "PBEsol": 24.7, "LDA": 23.5}, "static_permittivity_normal_to_the_film": {"r²SCAN+rVV10": 25.0, "r²SCAN": 26.0, "PBEsol": 26.6, "LDA": 24.9}, "static_permittivity_11_22_33": {"r²SCAN+rVV10": [19.7, 23.9, 25.9], "r²SCAN": [20.2, 24.8, 26.8], "PBEsol": [21.0, 25.9, 27.2], "LDA": [20.0, 24.5, 26.0]}, "mean_optical_permittivity": {"r²SCAN+rVV10": 5.05, "r²SCAN": 5.02, "PBEsol": 5.51, "LDA": 5.51}, "e33_C_per_m2": {"r²SCAN+rVV10": -2.42, "r²SCAN": -2.12, "PBEsol": -2.31, "LDA": -2.69}, "e31_C_per_m2": {"r²SCAN+rVV10": -1.16, "r²SCAN": -1.31, "PBEsol": -1.06, "LDA": -0.87}, "e32_C_per_m2": {"r²SCAN+rVV10": -1.93, "r²SCAN": -1.88, "PBEsol": -1.85, "LDA": -1.87}, "e15_C_per_m2": {"r²SCAN+rVV10": -0.07, "r²SCAN": -0.11, "PBEsol": -0.07, "LDA": 0.0}, "e24_C_per_m2": {"r²SCAN+rVV10": 0.81, "r²SCAN": 0.84, "PBEsol": 0.88, "LDA": 0.9}, "d33f_pm_per_V": {"r²SCAN+rVV10": -5.02, "r²SCAN": -5.72, "PBEsol": -5.14, "LDA": -4.53}, "C11_C22_C33_GPa": {"r²SCAN+rVV10": [438, 416, 386], "r²SCAN": [421, 417, 401], "PBEsol": [419, 402, 377], "LDA": [452, 420, 380]}, "C23_C13_C12_GPa": {"r²SCAN+rVV10": [144, 148, 190], "r²SCAN": [146, 142, 179], "PBEsol": [143, 148, 185], "LDA": [151, 165, 205]}, "C44_C55_C66_GPa": {"r²SCAN+rVV10": [91, 97, 136], "r²SCAN": [87, 90, 129], "PBEsol": [82, 89, 127], "LDA": [87, 98, 137]}, "gap_eV": {"r²SCAN+rVV10": 2.51, "r²SCAN": 2.46, "PBEsol": 2.2, "LDA": 2.27, "HSE06": 4.14}, "lattice_constants_A": {"r²SCAN+rVV10": [5.193, 5.023, 5.054], "r²SCAN": [5.209, 5.035, 5.071], "PBEsol": [5.184, 5.019, 5.05], "LDA": [5.139, 4.982, 5.008]}, "what_explains_them_in_r²SCAN+rVV10": {"angles_deg": [87.5, 87.8, 87.9], "volume_per_cation_site_A3": 32.88, "density_g_per_cm3": 8.443, "by_element": {"Ce": {"coordination": 6.7, "bond_A": 2.245, "bader_charge_e": 2.41, "mean_born_charge_e": 5.56, "shift_against_O_pm_per_MV_per_cm": 1.06, "shift_against_O_pm_per_percent_of_strain": -2.14}, "Hf": {"coordination": 6.7, "bond_A": 2.112, "bader_charge_e": 2.72, "mean_born_charge_e": 5.27, "shift_against_O_pm_per_MV_per_cm": 0.83, "shift_against_O_pm_per_percent_of_strain": -1.52}, "Zr": {"coordination": 6.8, "bond_A": 2.125, "bader_charge_e": 2.68, "mean_born_charge_e": 5.37, "shift_against_O_pm_per_MV_per_cm": 0.86, "shift_against_O_pm_per_percent_of_strain": -1.56}, "O": {"coordination": 3.4, "bond_A": 2.123, "bader_charge_e": -1.34, "mean_born_charge_e": -2.67}}, "mean_stress_in_the_plane_GPa": -12.9, "anions'_mean_polar_shift_A": 0.289, "effective_polar_frequency_per_cm": 314, "ions'_part_of_the_permittivity_33": {"linear": 21.0, "between fields of ±1 MV/cm": 21.0}, "with_the_ions_clamped": {"e33_C_per_m2": 0.66, "C33_GPa": 468}, "ions'_part_of_e33_C_per_m2": {"linear": -3.08, "between strains of ±0.5%": -3.09}}}, "tetragonal (P4₂/nmc)": {"not_found": "It distorted past our own limits for counting it as that phase. It ended 0.29 Å rms from the pure tetragonal phase, with 0 atoms over 0.7 Å from its sites, and 34% of the way to the monoclinic phase."}, "monoclinic (P2₁/c)": {"not_found": "It relaxed to a structure nearer to the tetragonal phase. It ended 0.31 Å rms from the pure tetragonal phase, with 0 atoms over 0.7 Å from its sites, and 35% of the way to the monoclinic phase."}}, "changes": {"from": "Hf0.5Zr0.5O2 with Ce on 6.25% of the cation sites, as a (111) film at 0% biaxial strain", "the polar phase's static permittivity normal to the film": {"r²SCAN+rVV10": 0.7, "r²SCAN": 0.9, "PBEsol": 0.9, "LDA": 0.7, "methods_agree_on_the_sign": "yes"}, "the polar phase's e33, in C/m²": {"r²SCAN+rVV10": -0.86, "r²SCAN": -0.73, "PBEsol": -0.85, "LDA": -1.04, "methods_agree_on_the_sign": "yes"}, "the polar phase's d33 with its plane clamped, in pm/V": {"r²SCAN+rVV10": -2.38, "r²SCAN": -2.81, "PBEsol": -2.65, "LDA": -2.41, "methods_agree_on_the_sign": "yes"}}, "r²SCAN+rVV10_structure_of_the_polar_phase": {"cell_A": [[10.382, 0.212, 0.228], [0.158, 10.042, 0.228], [0.158, 0.212, 10.104]], "fractional_positions": {"Ce": "0.9921 0.0030 0.9916; 0.7574 0.4949 0.7436", "Hf": "0.9855 0.9915 0.4997; 0.0172 0.7577 0.2505; 0.9883 0.4923 0.4951; 0.0162 0.2597 0.7480; 0.7328 0.7609 0.4980; 0.7321 0.2556 0.4965; 0.5146 0.7590 0.7542; 0.5160 0.7579 0.2515; 0.4855 0.4943 0.0016; 0.4851 0.4910 0.4997; 0.5140 0.2545 0.7521; 0.2654 0.9875 0.2501; 0.2355 0.7562 0.0006; 0.2330 0.7584 0.4999; 0.2347 0.2630 0.0037", "Zr": "0.0165 0.7556 0.7499; 0.9875 0.4922 0.0016; 0.0170 0.2592 0.2565; 0.7611 0.9882 0.7451; 0.7661 0.9873 0.2516; 0.7341 0.7629 0.0050; 0.7651 0.4903 0.2492; 0.7317 0.2615 0.0013; 0.4844 0.9946 0.0014; 0.4843 0.9911 0.4999; 0.5156 0.2570 0.2520; 0.2646 0.9871 0.7499; 0.2655 0.4880 0.7490; 0.2662 0.4906 0.2513; 0.2347 0.2570 0.4997", "O": "0.8668 0.8527 0.8718; 0.8814 0.8487 0.6217; 0.8719 0.8514 0.3763; 0.8786 0.8476 0.1283; 0.9385 0.5860 0.8179; 0.8229 0.5904 0.5516; 0.9386 0.5833 0.3089; 0.8146 0.5862 0.0642; 0.8752 0.3434 0.8780; 0.8838 0.3491 0.6184; 0.8682 0.3545 0.3767; 0.8825 0.3535 0.1268; 0.9284 0.0858 0.7930; 0.8117 0.0819 0.5580; 0.9352 0.0848 0.3149; 0.8106 0.0904 0.0720; 0.6148 0.8964 0.8744; 0.6299 0.8894 0.6247; 0.6174 0.8915 0.3745; 0.6306 0.8967 0.1273; 0.6820 0.6694 0.8284; 0.5735 0.6491 0.5791; 0.6858 0.6620 0.3203; 0.5645 0.6592 0.0728; 0.6087 0.3859 0.8776; 0.6263 0.3833 0.6194; 0.6177 0.3932 0.3729; 0.6316 0.3964 0.1249; 0.6822 0.1585 0.8194; 0.5638 0.1540 0.5703; 0.6845 0.1597 0.3203; 0.5622 0.1606 0.0696; 0.3698 0.8519 0.8764; 0.3818 0.8479 0.6241; 0.3689 0.8519 0.3754; 0.3837 0.8520 0.1249; 0.4361 0.5856 0.8183; 0.3190 0.5881 0.5679; 0.4352 0.5874 0.3183; 0.3176 0.5879 0.0701; 0.3675 0.3516 0.8744; 0.3821 0.3500 0.6235; 0.3706 0.3545 0.3760; 0.3826 0.3527 0.1236; 0.4276 0.0867 0.8156; 0.3146 0.0856 0.5702; 0.4328 0.0848 0.3159; 0.3128 0.0881 0.0698; 0.1233 0.8828 0.8684; 0.1323 0.8934 0.6222; 0.1177 0.8932 0.3734; 0.1399 0.8881 0.1280; 0.1872 0.6552 0.8228; 0.0682 0.6558 0.5691; 0.1850 0.6593 0.3232; 0.0653 0.6617 0.0681; 0.1192 0.3898 0.8736; 0.1325 0.3922 0.6246; 0.1201 0.3927 0.3741; 0.1352 0.3991 0.1262; 0.1719 0.1483 0.8338; 0.0647 0.1588 0.5658; 0.1871 0.1584 0.3213; 0.0684 0.1717 0.0785"}}, "run_times": ["one phase's search with PET-MAD, and its r²SCAN+rVV10 relaxations in our DFT code, 6 runs (96 atoms): 213 to 394 s each on 4 vCPUs (AMD EPYC).", "one phase's r²SCAN+rVV10 relaxations in our DFT code as a clamped film, with starts and steps from PET-MAD, 3 runs (96 atoms): 297 to 851 s each on 8 vCPUs (AMD EPYC, Intel Xeon).", "r²SCAN+rVV10 relaxations and responses to fields and strains, for 2 phases, in our DFT code (96 atoms): 3,386 s on 16 vCPUs (Intel Xeon).", "the phases relaxed again in r²SCAN, in our DFT code, with steps from PET-MAD (96 atoms): 339 s on 8 vCPUs (Intel Xeon).", "r²SCAN relaxations and responses to fields and strains, for 1 phase, in our DFT code (96 atoms): 1,855 s on 16 vCPUs (AMD EPYC 9755).", "the phases relaxed again in PBEsol, in our DFT code, with steps from PET-MAD (96 atoms): 91 s on 8 vCPUs (AMD EPYC).", "PBEsol relaxations and responses to fields and strains, for 2 phases, in our DFT code (96 atoms): 1,117 s on 16 vCPUs (AMD EPYC).", "the phases relaxed again in LDA, in our DFT code, with steps from PET-MAD (96 atoms): 370 s on 8 vCPUs (Intel Xeon).", "LDA relaxations and responses to fields and strains, for 2 phases, in our DFT code (96 atoms): 1,853 s on 8 vCPUs (AMD EPYC).", "HSE06 single points in our DFT code, with a search for lower electronic states (96 atoms): 1,175 s on 16 vCPUs (Intel Xeon)."]}